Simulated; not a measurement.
{"formula": "Sc4Ir3Al16", "space_group": "P4/mmm", "property": "relaxed structure and formation energy", "method": {"name": "r²SCAN", "program": "dft", "known_error": "On alloys and other crystals with few anions or none in our tests, it missed measured formation enthalpies by 0.05 eV per atom and volumes by 1.5% on average. Its competing phases and elements may have used any of our builds. Put on one zero, their energies agreed within 0.13 meV per atom in nine of ten, but about one magnetic run in fifty ended in another state."}, "notes": ["A learned potential took the relaxation's first steps, and DFT finished it. No distortion of lower symmetry was looked for, except any that an order of spins or orbitals brings, so the crystal may be unstable against one.", "The values with spin–orbit coupling rest on a further run, with no atom moved. All the others leave it out.", "The hull is built from a list of measured and predicted phases of these elements, in the same method. Most of those were relaxed by a learned potential and then loosely by DFT, which in a few left the potential's cell as it was.", "In our tests the cohesive energies of 22 transition metals missed by 0.4 eV per atom on average, and a compound carries its elements' errors in proportion.", "The states at the Fermi level are averaged over about 0.1 eV.", "A label such as Ir1 counts that element's sites, in the structure's order.", "The formation energy is relative to hcp Sc (ferromagnetic in r²SCAN, unlike the real metal; the moments lower that metal by about 40 meV per Sc atom), fcc Ir and fcc Al.", "Our list of phases has no other structure of this formula, so none was compared."], "structure": {"cell": {"a": 6.005, "c": 10.968}, "sites": [["Sc", "4i", 0, 0.5, 0.1912], ["Ir", "1a", 0, 0, 0], ["Ir", "2e", 0, 0.5, 0.5], ["Al", "2g", 0, 0, 0.2191], ["Al", "2h", 0.5, 0.5, 0.1935], ["Al", "4j", 0.2831, 0.2831, 0], ["Al", "8r", 0.2502, 0.2502, 0.3773]], "relaxed_in": "r²SCAN", "before_relaxation": {"source": "a calculated one from the Alexandria database", "space_group": "P4/mmm", "cell": {"a": 6.037, "c": 11.015}, "sites": [["Sc", "4i", 0, 0.5, 0.191], ["Ir", "1a", 0, 0, 0], ["Ir", "2e", 0, 0.5, 0.5], ["Al", "2g", 0, 0, 0.22], ["Al", "2h", 0.5, 0.5, 0.1942], ["Al", "4j", 0.2834, 0.2834, 0], ["Al", "8r", 0.2504, 0.2504, 0.3768]]}}, "values": {"formation_energy_eV_per_atom": -0.662, "energy_above_hull_meV_per_atom": 53, "cohesive_energy_eV_per_atom": 4.79, "band_gap_eV": 0.0, "states_at_fermi_level_per_eV_per_atom": 0.21, "unenhanced_sommerfeld_coefficient_mJ_per_K2_per_mol_of_atoms": 0.5, "density_g_per_cm3": 4.99, "volume_Å3_per_atom": 17.2, "magnetic_order": "none", "formation_energy_with_spin_orbit_eV_per_atom": -0.656, "band_gap_with_spin_orbit_eV": 0.0, "states_at_fermi_level_with_spin_orbit_per_eV_per_atom": 0.21, "dimensions_of_bonding": 3, "is_polar": false, "nearest_neighbours_Å": {"Ir–Al": 2.4, "Al–Al": 2.61, "Sc–Al": 2.95}, "neighbours": {"Sc": "12 Al (4 at 2.95, 6 at 3.00 and 2 at 3.02 Å) and 1 Ir at 3.39 Å", "Ir1": "6 Al at 2.40 Å [octahedron]", "Ir2": "8 Al at 2.51 Å and 2 Sc at 3.39 Å", "Al1 and Al3": "1 Ir at 2.40 Å, 4 Al at 2.61 to 2.81 Å and 4 Sc at 3.00 to 3.02 Å", "Al2": "8 Al (4 at 2.81 and 4 at 2.93 Å) and 4 Sc at 3.00 Å [cuboctahedron]", "Al4": "2 Ir at 2.51 Å, 7 Al at 2.69 to 3.00 Å and 2 Sc at 2.95 Å"}, "lowest_mixture_of_other_formulas": [{"formula": "Sc2Ir3Al9", "space_group": "Cmcm", "share_of_atoms": 0.551, "formation_energy_eV_per_atom": -0.897, "structure_is_by_analogy": true}, {"formula": "ScAl3", "space_group": "Pm-3m", "share_of_atoms": 0.381, "formation_energy_eV_per_atom": -0.481, "structure_is_from": "the Materials Project"}, {"formula": "Ir2Al9", "space_group": "P2_1/c", "share_of_atoms": 0.068, "formation_energy_eV_per_atom": -0.549, "structure_is_from": "the Materials Project"}], "energy_above_that_mixture_meV_per_atom": 53}, "notes_on_the_results": {"notes": ["The relaxed crystal is itself among the listed phases, one from Alexandria.", "No lower state came from starting with parallel or opposed spins."]}, "run_times": {"relaxation_and_ground_state": ["The learned potential PET-MAD, first guess at the structure, which DFT may not use (23 atoms): 13 s on 4 vCPUs (AMD EPYC).", "r²SCAN single point, 3 runs (23 atoms): from 13 s (100 k-points, light settings) to 19 s (32 k-points, spin-polarised) on 4 vCPUs (AMD EPYC), summing to 47 s.", "r²SCAN single point, 9 runs: from 9 s (23 atoms, 100 k-points, spin-polarised, light settings) to 22 s (46 atoms, 54 k-points, spin-polarised, light settings) on 16 vCPUs (AMD EPYC), summing to 2.1 min.", "r²SCAN relaxation (23 atoms, 100 k-points, 6 steps): 17 s on 16 vCPUs (AMD EPYC).", "r²SCAN single point with band energies (23 atoms, 128 k-points, bands at 65 k-points): 13 s on 16 vCPUs (AMD EPYC).", "r²SCAN single point with density of states (23 atoms, 75 k-points, 600-point k-mesh for the density of states): 14 s on 16 vCPUs (AMD EPYC).", "r²SCAN+SOC single point with density of states (23 atoms, 75 k-points, 600-point k-mesh for the density of states): 41 s on 16 vCPUs (AMD EPYC).", "Together these used 60 vCPU-minutes."]}}